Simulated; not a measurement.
{"series": "HfO2 with n Si on cation sites, in a cell of 32 formula units, as a (001) film at 0% strain", "what_changes": "the number n", "about": "These values are gathered from the members' own records, and the series may have further members that aren't given here. A pair of members is compared in the methods that have both. The methods disagree on it if two put it in opposite orders, each by more than any stated margin, and it's otherwise too close to tell if one is within that margin. Signs are counted likewise. A percentage is null where the mean size is within the margin. Agreement between methods doesn't show that they're right.", "quantities": [{"quantity": "the monoclinic (P2₁/c) phase's energy over that of the polar phase in the film's named orientation, in meV per formula unit"}, {"quantity": "the tetragonal (P4₂/nmc) phase's energy over that of the polar phase in the film's named orientation, in meV per formula unit"}, {"quantity": "the best-oriented polar phase's energy over that of the polar phase in the film's named orientation, in meV per formula unit"}, {"quantity": "the polar phase's gap, in eV", "methods_and_checks": ["DFT, from structures that the learned potential PET-MAD proposed. Each semilocal functional has its own relaxations, and any other method is a single point on those of r²SCAN+rVV10. A film is a bulk cell, strained from its own composition's stress-free polar phase. The gap counts a defect's level. The nearest checks against measurements follow. The HSE06 gap, against a film of Hf0.5Zr0.5O2: 6% too high on 1 value (mark 10%). This met our marks."], "agreement": {"margin": 0.03, "all methods": {"on_each_pair's_order": {"agree": 0, "disagree": 0, "too_close_to_tell": 1}}, "r²SCAN against r²SCAN+rVV10": {"on_each_pair's_order": {"agree": 0, "disagree": 0, "too_close_to_tell": 1}, "mean_difference": 0.015, "mean_absolute_difference_as_percent_of_the_mean_size": 0.3}, "PBEsol against r²SCAN+rVV10": {"on_each_pair's_order": {"agree": 0, "disagree": 0, "too_close_to_tell": 1}, "mean_difference": -0.585, "mean_absolute_difference_as_percent_of_the_mean_size": 11.8}, "LDA against r²SCAN+rVV10": {"on_each_pair's_order": {"agree": 1, "disagree": 0}, "mean_difference": -0.615, "mean_absolute_difference_as_percent_of_the_mean_size": 12.4}}}, {"quantity": "the barrier to uniform reversal by the tetragonal structure, in meV per formula unit"}, {"quantity": "the barrier to uniform reversal across the cation planes, in meV per formula unit"}, {"quantity": "the barrier on the lowest free path found, in meV per formula unit"}, {"quantity": "the polarisation that reverses by the tetragonal structure, in μC/cm²", "methods_and_checks": ["DFT, from structures that the learned potential PET-MAD proposed. Each semilocal functional has its own relaxations, and any other method is a single point on those of r²SCAN+rVV10. A film is a bulk cell, strained from its own composition's stress-free polar phase. The nearest checks against measurements follow, for r²SCAN+rVV10. The polarisation by the tetragonal route, against spontaneous ones inferred from Y-doped HfO2 films: 12% off on 3 values (mark 20%). This met our marks. That polarisation, against √3 times the remanent one of (111) HfO2 films with Ce, Y or Zr: 2.1 times as large on 5 values (mark 20%); the changes are 46% off; 2 of 2 go the right way. This missed our marks. A remanent value counts only the part of a film that is polar and switches."], "agreement": {"margin": 0.3, "all methods": {"on_each_pair's_order": {"agree": 1, "disagree": 0}}, "r²SCAN against r²SCAN+rVV10": {"on_each_pair's_order": {"agree": 1, "disagree": 0}, "mean_difference": -2.5, "mean_absolute_difference_as_percent_of_the_mean_size": 5.2}, "PBEsol against r²SCAN+rVV10": {"on_each_pair's_order": {"agree": 1, "disagree": 0}, "mean_difference": 0.65, "mean_absolute_difference_as_percent_of_the_mean_size": 1.4}, "LDA against r²SCAN+rVV10": {"on_each_pair's_order": {"agree": 1, "disagree": 0}, "mean_difference": 3.65, "mean_absolute_difference_as_percent_of_the_mean_size": 7.6}}}, {"quantity": "the polarisation that reverses across the cation planes, in μC/cm²", "methods_and_checks": ["DFT, from structures that the learned potential PET-MAD proposed. Each semilocal functional has its own relaxations, and any other method is a single point on those of r²SCAN+rVV10. A film is a bulk cell, strained from its own composition's stress-free polar phase. The nearest checks against measurements follow, for r²SCAN+rVV10. The polarisation by the tetragonal route, against spontaneous ones inferred from Y-doped HfO2 films: 12% off on 3 values (mark 20%). This met our marks. That polarisation, against √3 times the remanent one of (111) HfO2 films with Ce, Y or Zr: 2.1 times as large on 5 values (mark 20%); the changes are 46% off; 2 of 2 go the right way. This missed our marks. A remanent value counts only the part of a film that is polar and switches."], "agreement": {"margin": 0.3, "all methods": {"on_each_pair's_order": {"agree": 1, "disagree": 0}}, "r²SCAN against r²SCAN+rVV10": {"on_each_pair's_order": {"agree": 1, "disagree": 0}, "mean_difference": 1.75, "mean_absolute_difference_as_percent_of_the_mean_size": 2.3}, "PBEsol against r²SCAN+rVV10": {"on_each_pair's_order": {"agree": 1, "disagree": 0}, "mean_difference": -0.55, "mean_absolute_difference_as_percent_of_the_mean_size": 0.7}, "LDA against r²SCAN+rVV10": {"on_each_pair's_order": {"agree": 1, "disagree": 0}, "mean_difference": -1.25, "mean_absolute_difference_as_percent_of_the_mean_size": 1.7}}}]}